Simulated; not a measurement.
{"formula": "NaBeCrSe3", "space_group": "Cmcm", "property": "band gap", "method": {"name": "HSE06, without phonons or spin–orbit coupling", "program": "dft", "known_error": "In our tests on 44 magnetic insulators of 3d metals, HSE06 missed the measured gap, mostly an edge of absorption, by 0.7 eV on average, and was usually too wide."}, "notes": ["HSE06 can open a false gap in a magnetic chalcogenide, pnictide or intermetallic compound of V, Cr, Fe, Co or Ni that is really a metal, or make a real gap far too wide: in one of our tests three times the measured one.", "Coordinates of k are in the reciprocal axes of the conventional cell.", "The remaining notes are on the crystal's structure and ground state.", "r²SCAN can choose the wrong magnetic order, or give one to a crystal that really has none."], "values": {"band_gap_eV": 1.64, "gap_type": "indirect", "valence_top_at": "Γ", "conduction_bottom_at": "zone-boundary point k = (0.5, 0.5, 0)", "least_direct_gap_eV": 1.74, "least_direct_gap_at": "zone-boundary point k = (0, 1, 0)"}, "structure": {"cell": {"a": 3.695, "b": 13.374, "c": 9.804}, "sites": [["Na", "4c", 0, 0.25, 0.25], ["Be", "4c", 0, 0.5331, 0.25], ["Cr", "4a", 0, 0, 0], ["Se", "4c", 0, 0.9314, 0.25], ["Se", "8f", 0, 0.3768, 0.5618]], "relaxed_in": "r²SCAN", "starting_structure": "a calculated one from the Open Quantum Materials Database"}, "ground_state": {"method": "r²SCAN", "program": "dft", "energy_above_hull_meV_per_atom": 64, "band_gap_eV": 1.09, "magnetic_order": "antiferromagnetic"}, "run_times": {"this_property": ["HSE06 single point with band energies (12 atoms, 48 k-points, bands at 2 k-points, spin-polarised): 45 s on 16 vCPUs (Intel Xeon)."]}}